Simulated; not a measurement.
{"material": "amorphous SiO₂/largely crystalline HfO₂ with an oxide layer of 75% Lu and 25% Ba", "family": "dipole layers between amorphous silica and largely crystalline hafnia", "design": {"dopant": "Lu", "codopant": "Ba", "share": 25}, "added_cations_1e14_per_cm2": {"Ba": 1.81, "Lu": 5.44}, "method": "Learned potentials made this structure. NEP89 quenched the two films, and PET-MAD relaxed them, and then, with every mass set to 25 u, melted the middle of the stack at 5000 K, held it at 3200 K for 4.5 ps, cooled it to 1400 K in 9 ps and then to 100 K, and relaxed it. r²SCAN at 500 eV (PAW, Γ point, dipole correction) then relaxed it for up to 12 steps, towards 0.12 eV/Å. Atoms tagged 0 stayed where the potentials put them, and those tagged 2 moved as one body. The undoped stacks' and crystalline oxides' values were calculated beforehand in the DFT code, with the same PAW files. A threshold shift is the vacuum step of a blank, which is the same stack with a layer of HfO₂, less this stack's.", "check_against_measurements": "This method missed its check: for six elements, differences between mean shifts were 0.32 V off, where 0.25 was allowed and predicting no change gives 0.44. That supports a large change's direction, and not its size. The other quantities are unchecked. No measured shift was compared for Ba. No measured shift was compared for Lu.", "limits": "There is no silicon channel, gate metal or fixed charge, and the layer was put at the interface by hand. The potentials have no explicit long-range electrostatics. PET-MAD's energies favour large dipoles more than r²SCAN's do, so it probably exaggerates differences between layers. The slab's free faces can set its gap. The melt's height is fixed by an assumed volume for each oxide, which the added thickness mostly repeats.", "note": "This is one small glass. Its step scatters from glass to glass by 0.6 to 1.2 V, depending on the layer, so only the mean of many is a prediction. A state's shares are as the DFT code divides it among the atoms, and another division would give other shares.", "zero_of_the_shifts": "The blank only adds HfO₂ to HfO₂, which should shift nothing, yet its vacuum step lies 0.26 ± 0.05 V from that of the stack with no layer, for an unknown cause. So the zero of these shifts is unsure by about that much, and those from the blank were mostly more negative than the measured ones.", "threshold_shift_of_all_cells_V": {"mean": -0.548, "standard_error": 0.073, "cells": 128, "mean_from_the_stack_with_no_layer": -0.284}, "r2SCAN": {"vacuum_step_hafnia_less_silica_eV": -1.048, "slab_gap_eV": 3.958, "highest_filled_state_shares": {"O": 0.94, "Si": 0.01, "Hf": 0.03, "Lu": 0.02, "Ba": 0.0}, "lowest_empty_state_shares": {"O": 0.4, "Si": 0.0, "Hf": 0.59, "Lu": 0.01, "Ba": 0.0}, "threshold_shift_V": -0.219, "largest_force_left_eV_per_angstrom": 0.041, "dopants": {"Ba": {"effective_coordination_number": 5.95, "oxygen_bond_angstrom": 2.773, "share_of_its_oxygens_on_Si": 0.85, "share_of_its_oxygens_on_Hf": 0.38}, "Lu": {"effective_coordination_number": 5.72, "oxygen_bond_angstrom": 2.24, "share_of_its_oxygens_on_Si": 0.5, "share_of_its_oxygens_on_Hf": 0.65}}, "Si_O_Si_bridges": 39, "oxygens_on_one_Si": 18, "O_O_bonds": 0}, "structure_from_the_learned_potentials": {"cell_angstrom": [10.5, 10.5, 29.0], "elements": "O O Si O O O O O O Si Si O Si Si Si O O O Si O O O Si O O O Si Si O O Si O O O Si O Si O O Si O O O O O Si O Si O Si Si O O Si Si Si O O O O O Si O O O O Si Si O O O O Hf O O Hf Hf O O Hf O O O Hf O O O O O O O O O Hf O O O Hf Hf O O Hf O Hf O O Hf O Hf O Hf O O O Hf O Hf Hf O O O O O Hf Hf O Hf Hf Hf Hf O O O O O O Hf O O O O Hf O O O Lu O O Lu O O Ba O O O Lu Lu O O Lu O Ba Lu", "tags": "0111101110000010111110111110000101101110001000100110001101101110110101012112212111112221121122221122211112222121211112222211211211111122112222221111111111111111111", "positions_angstrom": [[4.499, 5.243, 8.019], [2.144, 2.858, 9.517], [5.104, 4.717, 15.927], [8.384, 7.758, 15.385], [1.746, 7.965, 11.113], [5.368, 9.921, 7.849], [7.287, 1.317, 13.422], [9.139, 0.078, 10.658], [1.565, 4.311, 14.455], [0.792, 3.009, 8.67], [7.914, 2.068, 6.396], [8.447, 5.785, 8.529], [2.76, 0.124, 5.655], [0.438, 2.083, 5.885], [7.779, 6.391, 9.932], [2.792, 8.955, 5.242], [3.364, 2.46, 14.062], [8.418, 7.889, 10.255], [1.047, 8.294, 12.555], [7.801, 5.386, 11.182], [10.041, 8.693, 12.211], [0.823, 3.657, 5.5], [3.33, 8.048, 10.78], [5.994, 1.47, 9.793], [7.544, 9.223, 12.427], [5.052, 4.159, 10.276], [2.219, 2.234, 11.0], [3.788, 9.513, 8.043], [1.086, 4.467, 7.951], [6.609, 2.054, 5.39], [2.963, 7.455, 6.073], [3.749, 6.554, 10.252], [4.731, 3.863, 5.765], [7.124, 6.124, 13.733], [4.852, 5.634, 9.517], [4.02, 1.155, 5.237], [2.732, 3.851, 13.44], [9.49, 2.218, 12.295], [4.043, 8.301, 12.248], [8.201, 5.135, 7.072], [9.337, 1.757, 5.642], [6.716, 5.608, 6.503], [1.884, 3.376, 12.089], [8.079, 3.522, 7.1], [2.84, 0.066, 7.274], [6.01, 0.874, 8.265], [6.178, 6.546, 9.585], [5.057, 2.26, 5.923], [9.622, 5.495, 6.302], [9.995, 1.44, 10.935], [5.156, 2.534, 10.704], [3.342, 8.028, 7.55], [1.396, 0.926, 5.195], [5.08, 5.308, 6.49], [8.783, 1.84, 13.772], [6.962, 6.988, 15.052], [7.493, 1.018, 7.586], [1.091, 1.068, 11.156], [1.943, 9.512, 13.246], [1.676, 6.366, 6.089], [3.819, 4.944, 12.988], [3.534, 9.09, 13.621], [10.065, 2.593, 9.721], [4.261, 6.503, 5.692], [3.608, 9.252, 9.68], [1.011, 7.05, 13.571], [0.707, 5.04, 6.439], [8.713, 9.099, 11.356], [0.707, 1.94, 7.467], [3.763, 1.767, 11.053], [5.08, 1.998, 7.536], [5.793, 2.785, 12.164], [9.238, 4.774, 22.266], [7.507, 7.834, 18.09], [5.985, 8.287, 15.118], [3.987, 2.187, 23.371], [7.487, 2.188, 23.374], [9.914, 9.335, 17.51], [5.736, 6.136, 23.746], [7.598, 6.209, 19.537], [1.927, 7.366, 19.876], [5.034, 3.697, 17.202], [8.968, 4.686, 20.203], [9.339, 7.278, 17.134], [0.483, 8.91, 21.99], [9.239, 3.331, 23.795], [3.986, 8.909, 21.987], [6.194, 0.959, 15.581], [9.088, 9.857, 20.107], [3.991, 6.188, 21.788], [5.6, 10.134, 20.221], [10.015, 5.576, 15.769], [7.481, 8.908, 21.988], [9.231, 10.022, 22.273], [7.485, 6.189, 21.788], [9.232, 0.888, 23.746], [0.761, 0.792, 18.804], [5.303, 1.755, 13.95], [5.734, 10.026, 22.276], [7.491, 3.659, 21.98], [2.236, 3.329, 23.789], [0.642, 5.889, 19.378], [5.643, 2.202, 19.465], [3.918, 0.553, 19.461], [10.057, 1.982, 16.718], [0.487, 6.19, 21.786], [5.739, 4.776, 22.265], [5.735, 0.891, 23.752], [0.483, 7.433, 23.376], [8.43, 5.491, 17.762], [3.985, 7.434, 23.376], [4.142, 6.164, 18.578], [9.231, 8.577, 23.8], [6.178, 4.69, 20.04], [9.36, 0.762, 18.072], [2.066, 4.595, 20.173], [5.963, 1.755, 17.358], [0.485, 2.186, 23.37], [2.234, 6.134, 23.742], [3.989, 3.658, 21.978], [2.235, 0.887, 23.743], [0.483, 0.939, 21.787], [6.089, 7.559, 20.099], [7.24, 9.25, 19.491], [7.481, 7.433, 23.377], [4.166, 0.975, 17.545], [9.348, 3.902, 16.703], [2.234, 10.021, 22.271], [7.517, 2.962, 19.877], [0.846, 2.604, 19.742], [2.828, 2.278, 19.59], [2.447, 9.905, 20.218], [7.735, 2.93, 17.819], [9.285, 2.045, 19.766], [3.992, 0.939, 21.789], [2.234, 8.576, 23.799], [3.966, 7.645, 19.839], [0.841, 6.814, 17.53], [7.482, 0.939, 21.79], [0.487, 3.659, 21.976], [5.732, 8.58, 23.805], [2.238, 4.773, 22.265], [9.235, 6.136, 23.744], [5.737, 3.333, 23.791], [7.3, 0.267, 18.12], [0.579, 9.083, 19.457], [4.109, 8.898, 18.326], [9.435, 0.501, 14.43], [7.522, 9.827, 14.406], [9.557, 7.209, 19.484], [5.648, 3.812, 14.678], [9.712, 5.129, 12.995], [3.741, 5.612, 15.877], [3.267, 8.279, 15.027], [8.854, 3.202, 14.678], [4.156, 4.064, 19.234], [5.871, 4.914, 12.577], [6.199, 5.979, 16.17], [0.366, 3.991, 18.296], [4.537, 7.624, 16.65], [4.419, 10.439, 13.764], [1.48, 0.89, 15.342], [1.651, 6.182, 15.408]]}, "structure_after_r2SCAN": {"cell_angstrom": [10.5, 10.5, 29.0], "elements": "O O Si O O O O O O Si Si O Si Si Si O O O Si O O O Si O O O Si Si O O Si O O O Si O Si O O Si O O O O O Si O Si O Si Si O O Si Si Si O O O O O Si O O O O Si Si O O O O Hf O O Hf Hf O O Hf O O O Hf O O O O O O O O O Hf O O O Hf Hf O O Hf O Hf O O Hf O Hf O Hf O O O Hf O Hf Hf O O O O O Hf Hf O Hf Hf Hf Hf O O O O O O Hf O O O O Hf O O O Lu O O Lu O O Ba O O O Lu Lu O O Lu O Ba Lu", "tags": "0111101110000010111110111110000101101110001000100110001101101110110101012112212111112221121122221122211112222121211112222211211211111122112222221111111111111111111", "positions_angstrom": [[4.499, 5.243, 8.019], [2.176, 2.887, 9.481], [5.612, 4.688, 15.846], [8.845, 7.752, 15.272], [1.848, 8.007, 11.066], [5.368, 9.921, 7.849], [7.644, 1.375, 13.374], [9.299, 0.039, 10.665], [1.943, 4.278, 14.422], [0.792, 3.009, 8.67], [7.914, 2.068, 6.396], [8.447, 5.785, 8.529], [2.76, 0.124, 5.655], [0.438, 2.083, 5.885], [7.858, 6.372, 9.951], [2.792, 8.955, 5.242], [3.743, 2.445, 13.996], [8.531, 7.852, 10.288], [1.226, 8.319, 12.536], [7.969, 5.311, 11.142], [10.188, 8.675, 12.256], [0.823, 3.657, 5.5], [3.428, 8.038, 10.729], [6.111, 1.444, 9.772], [7.699, 9.237, 12.427], [5.163, 4.122, 10.23], [2.358, 2.216, 10.93], [3.788, 9.513, 8.043], [1.086, 4.467, 7.951], [6.609, 2.054, 5.39], [2.963, 7.455, 6.073], [3.782, 6.538, 10.196], [4.731, 3.863, 5.765], [7.511, 6.114, 13.644], [4.908, 5.606, 9.521], [4.02, 1.155, 5.237], [3.063, 3.804, 13.371], [9.789, 2.234, 12.278], [4.218, 8.286, 12.152], [8.201, 5.135, 7.072], [9.337, 1.757, 5.642], [6.716, 5.608, 6.503], [2.13, 3.325, 12.077], [8.079, 3.522, 7.1], [2.84, 0.066, 7.274], [6.01, 0.874, 8.265], [6.238, 6.514, 9.67], [5.057, 2.26, 5.923], [9.622, 5.495, 6.302], [10.153, 1.401, 10.917], [5.278, 2.516, 10.663], [3.342, 8.028, 7.55], [1.396, 0.926, 5.195], [5.08, 5.308, 6.49], [9.14, 1.864, 13.764], [7.429, 6.971, 14.972], [7.493, 1.018, 7.586], [1.252, 1.03, 11.064], [2.174, 9.501, 13.227], [1.676, 6.366, 6.089], [4.122, 4.912, 12.894], [3.779, 9.057, 13.539], [10.105, 2.563, 9.72], [4.261, 6.503, 5.692], [3.664, 9.268, 9.665], [1.296, 7.045, 13.501], [0.707, 5.04, 6.439], [8.868, 9.074, 11.368], [0.707, 1.94, 7.467], [3.89, 1.732, 10.94], [5.08, 1.998, 7.536], [5.989, 2.709, 12.087], [9.941, 4.801, 22.104], [8.175, 7.857, 17.964], [6.428, 8.254, 15.073], [4.69, 2.214, 23.209], [8.19, 2.215, 23.211], [10.59, 9.349, 17.307], [6.439, 6.163, 23.584], [8.265, 6.223, 19.402], [2.61, 7.386, 19.707], [5.611, 3.678, 17.119], [9.655, 4.71, 20.052], [9.947, 7.289, 16.964], [1.186, 8.938, 21.828], [9.942, 3.359, 23.633], [4.689, 8.937, 21.825], [6.611, 0.882, 15.487], [9.782, 9.882, 19.931], [4.694, 6.215, 21.626], [6.268, 10.124, 20.065], [10.528, 5.633, 15.648], [8.184, 8.936, 21.826], [9.934, 10.05, 22.111], [8.188, 6.217, 21.626], [9.935, 0.915, 23.584], [1.437, 0.815, 18.611], [5.649, 1.69, 13.883], [6.437, 10.053, 22.114], [8.194, 3.687, 21.818], [2.939, 3.356, 23.627], [1.325, 5.912, 19.204], [6.305, 2.197, 19.345], [4.586, 0.586, 19.337], [10.642, 2.013, 16.585], [1.19, 6.218, 21.624], [6.442, 4.803, 22.102], [6.438, 0.918, 23.59], [1.186, 7.46, 23.214], [9.028, 5.508, 17.628], [4.688, 7.461, 23.214], [4.807, 6.184, 18.473], [9.934, 8.605, 23.638], [6.854, 4.698, 19.907], [10.013, 0.756, 17.93], [2.744, 4.624, 20.013], [6.589, 1.769, 17.237], [1.188, 2.214, 23.208], [2.937, 6.161, 23.58], [4.692, 3.685, 21.816], [2.938, 0.914, 23.581], [1.186, 0.966, 21.624], [6.771, 7.579, 19.968], [7.919, 9.265, 19.344], [8.184, 7.461, 23.215], [4.786, 1.019, 17.444], [9.936, 3.93, 16.59], [2.937, 10.048, 22.109], [8.182, 2.96, 19.742], [1.51, 2.619, 19.579], [3.488, 2.3, 19.484], [3.12, 9.924, 20.069], [8.337, 2.963, 17.695], [9.956, 2.068, 19.601], [4.695, 0.966, 21.627], [2.937, 8.604, 23.637], [4.652, 7.685, 19.717], [1.488, 6.838, 17.352], [8.185, 0.967, 21.627], [1.19, 3.686, 21.814], [6.435, 8.608, 23.643], [2.941, 4.8, 22.102], [9.938, 6.163, 23.582], [6.44, 3.361, 23.629], [7.956, 0.279, 17.961], [1.263, 9.085, 19.265], [4.741, 8.906, 18.18], [9.792, 0.527, 14.415], [7.919, 9.834, 14.401], [10.241, 7.222, 19.308], [6.072, 3.765, 14.577], [10.057, 5.132, 12.923], [4.241, 5.551, 15.79], [3.615, 8.175, 14.915], [9.253, 3.232, 14.653], [4.816, 4.085, 19.15], [6.21, 4.854, 12.539], [6.709, 5.943, 16.091], [1.016, 4.018, 18.141], [4.987, 7.575, 16.541], [4.662, 10.4, 13.73], [1.98, 0.849, 15.29], [2.171, 6.196, 15.256]]}, "run_times": ["melt and quench of 2 cells with the learned potential PET-MAD, 64 runs (163 atoms): 1,997 to 6,034 s each on 4 vCPUs (AMD EPYC, Intel Xeon).", "r²SCAN relaxation, 128 runs (163 atoms): 150 to 2,032 s each on 16 vCPUs (AMD EPYC, Intel Xeon).", "HSE06 single point, 4 runs (163 atoms): 460 to 1,134 s each on 16 vCPUs (AMD EPYC, Intel Xeon)."]}